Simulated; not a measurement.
{"formula": "V2Ni8As", "space_group": "C2/m", "property": "altermagnetism and spin splitting", "method": {"name": "r²SCAN", "program": "dft", "known_error": "Its classing of a given order agreed with a second analysis for all 137 antiferromagnets in our tests, so it is as sure as the calculated order and structure."}, "caution": "The crystal's structure or ground state is in some doubt; see the notes after the results.", "structure": {"cell": {"a": 12.742, "b": 3.574, "c": 5.58, "beta": 105.01}, "sites": [["V", "4i", 0.2791, 0, 0.3501], ["Ni", "4i", 0.0921, 0, 0.4521], ["Ni", "4i", 0.1791, 0, 0.9101], ["Ni", "4i", 0.3547, 0, 0.8086], ["Ni", "4i", 0.4573, 0, 0.2727], ["As", "2a", 0, 0, 0]], "relaxed_in": "r²SCAN", "starting_structure": "a calculated one from the Alexandria database"}, "values": {"is_altermagnet": false, "largest_spin_moment_within_a_sphere_μB": 0.51}, "ground_state": {"method": "r²SCAN", "program": "dft", "energy_above_hull_meV_per_atom": 92, "magnetic_order": "antiferromagnetic"}, "notes_on_the_results": {"notes": ["In the calculated order, spins are parallel out to 3.57 Å, and opposed in all of the V–V pairs at 4.18 Å and in none at 5.44 Å. The real crystal's pattern can be another.", "It isn't an altermagnet, since a translation takes one spin's atoms to the other's, which makes the two spins' bands the same at every k-point. None of the orders that were searched is one.", "The remaining notes are on the crystal's structure and ground state.", "DFT often gives a metal weak moments that the real one lacks, so this one's may not be real."]}}